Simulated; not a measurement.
{"formula": "Sr6(Te2O6)(TeO3)2Br4", "space_group": "C2/m", "property": "electric field gradients and quadrupole couplings", "method": {"name": "r²SCAN", "program": "dft", "known_error": "In our tests on 74 crystals, 83 quadrupole couplings of various elements lay typically 10% from the measured ones, and within 25% four times in five, though small ones can be far off."}, "notes": ["The gradients are for atoms at rest. Vzz is the tensor's principal value of largest size. A coupling is the size of eQVzz/h, for the isotope's tabulated quadrupole moment Q (Stone, IAEA, INDC(NDS)-0833, 2021). A site's number counts its element's sites in the structure's order.", "Spin–orbit coupling is left out, which can move the gradients at and beside Te. In our tests it moved some heavy elements' by next to nothing, and Bi's in Bi₂Se₃ by over half.", "The remaining notes are on the crystal's structure and ground state.", "The gap in r²SCAN is typically 20 to 30% too narrow, by our tests."], "structure": {"cell": {"a": 16.952, "b": 5.713, "c": 11.195, "beta": 106.2}, "sites": [["Sr", "4i", 0.02, 0, 0.1861], ["Sr", "4i", 0.2562, 0, 0.2124], ["Sr", "4i", 0.3323, 0, 0.6068], ["Te", "4i", 0.1231, 0, 0.5712], ["Te", "4i", 0.3972, 0, 0.9442], ["Br", "4i", 0.1795, 0, 0.8996], ["Br", "4i", 0.468, 0, 0.2999], ["O", "4g", 0, 0.2862, 0], ["O", "4i", 0.1044, 0, 0.4], ["O", "8j", 0.1358, 0.27, 0.184], ["O", "8j", 0.2004, 0.2425, 0.6005]], "relaxed_in": "r²SCAN", "starting_structure": "a guess, made by putting other elements into another crystal's structure, and relaxing or resizing it with learned potentials"}, "values": {"sites": {"Sr1": {"Vzz_1e21_V_per_m2": -4.38, "asymmetry": 0.45, "isotope": "87Sr", "quadrupole_coupling_size_MHz": 32.3, "highest_NQR_line_MHz": 5.3}, "Sr2": {"Vzz_1e21_V_per_m2": 6.28, "asymmetry": 0.2, "isotope": "87Sr", "quadrupole_coupling_size_MHz": 46.3, "highest_NQR_line_MHz": 7.69}, "Sr3": {"Vzz_1e21_V_per_m2": -5.45, "asymmetry": 0.47, "isotope": "87Sr", "quadrupole_coupling_size_MHz": 40.2, "highest_NQR_line_MHz": 6.57}, "Te1": {"Vzz_1e21_V_per_m2": -45.5, "asymmetry": 0.11}, "Te2": {"Vzz_1e21_V_per_m2": -46.6, "asymmetry": 0.26}, "Br1": {"Vzz_1e21_V_per_m2": 1.41, "asymmetry": 0.38, "Vzz_axis": "towards a neighbouring Sr", "isotope": "79Br", "quadrupole_coupling_size_MHz": 10.5, "highest_NQR_line_MHz": 5.37}, "Br2": {"Vzz_1e21_V_per_m2": -3.12, "asymmetry": 0.44, "Vzz_axis": "along c", "isotope": "79Br", "quadrupole_coupling_size_MHz": 23.3, "highest_NQR_line_MHz": 12.0}, "O1": {"Vzz_1e21_V_per_m2": 8.24, "asymmetry": 0.7, "isotope": "17O", "quadrupole_coupling_size_MHz": 5.1, "highest_NQR_line_MHz": 1.42}, "O2": {"Vzz_1e21_V_per_m2": 9.99, "asymmetry": 0.29, "isotope": "17O", "quadrupole_coupling_size_MHz": 6.18, "highest_NQR_line_MHz": 1.83}, "O3": {"Vzz_1e21_V_per_m2": 10.2, "asymmetry": 0.34, "isotope": "17O", "quadrupole_coupling_size_MHz": 6.34, "highest_NQR_line_MHz": 1.86}, "O4": {"Vzz_1e21_V_per_m2": 10.5, "asymmetry": 0.14, "isotope": "17O", "quadrupole_coupling_size_MHz": 6.48, "highest_NQR_line_MHz": 1.94}}}, "ground_state": {"method": "r²SCAN", "program": "dft", "energy_above_hull_meV_per_atom": 0, "magnetic_order": "none"}, "notes_on_the_results": {"notes": ["By Löwdin's projections, Br1's p orbital along the axis of Vzz holds 1.83 electrons, and the two across it 1.84 each on average; Br2's p orbital along the axis of Vzz holds 1.87 electrons, and the two across it 1.82 each on average. These counts move charge from anions to cations, so they compare only between sites with like neighbours, and to about 0.03 electron. In our tests an imbalance of under 0.2 electron followed the gradient poorly."]}, "run_times": {"this_property": ["r²SCAN single point with electric field gradients (26 atoms, 100 k-points): 30 s on 16 vCPUs (Intel Xeon).", "r²SCAN single point (26 atoms, 100 k-points): 35 s on 16 vCPUs (Intel Xeon).", "Together these used 17 vCPU-minutes."]}}